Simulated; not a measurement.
{"formula": "Ba2YbInSe5", "space_group": "Cmc2_1", "property": "surface energy and work function", "of": {"face": "(0 0 1)", "terminations": ["Ba, with Se at 0.35 Å beneath it as cut", "Se, with Ba at 0.65 Å beneath it as cut"]}, "method": {"name": "r²SCAN+rVV10 on a slab", "program": "dft", "known_error": "In our r²SCAN tests on four faces of Fe and Ni, work functions were 0.25 to 1.0 eV too low, and Fe's mean surface energy matched measurement; other magnets' are untested."}, "notes": ["The slab was started in the crystal's magnetic order, and no other was tried at the face.", "Its f electrons can settle in other orbitals than the crystal's, which isn't checked directly. In our tests that moved a metal's surface energy by about 0.1 J/m², and made an oxide's far too high.", "The surface stress is rough: in our test on one face of a metal, it went from 0.8 to 1.9 N/m with the mesh and the thickness.", "The moments are sizes, for each element's outermost atoms, however deep those lie. Each is within a sphere whose radius is about 0.4 of its atom's shortest bond, so a change in that bond at the face changes the value by that alone.", "The cut breaks 17.5 Ba–Se (3.30 to 3.80 Å) bonds per nm², for the two new faces together.", "The slab's two sides differ, so its energy and stress are their means, and any pair of numbers is in the order of the terminations.", "The slab is bare and stoichiometric. A learned potential (PET-OMat) chose its cut and starting positions, from which r²SCAN+rVV10 relaxed it, with its middle held. A reconstruction may have been missed, and no other thickness was tried.", "The values leave out spin–orbit coupling.", "The remaining notes are on the crystal's structure and ground state.", "r²SCAN binds trivalent Yb too weakly, by about 0.6 eV for each Yb atom beyond its usual error, and divalent YbCl₂ by 0.4, in our tests against measurement. It also puts Yb's filled 4f levels too high, which narrows the gap of a compound of divalent Yb or closes it.", "r²SCAN+rVV10 can give a metal moments that are too large, or that the real one lacks, and can choose the wrong order."], "caution": "The crystal's structure or ground state is in some doubt; see the notes after the results.", "values": {"mean_surface_energy_J_per_m2": 0.72, "work_function_eV": [3.7, 5.27], "mean_tensile_surface_stress_averaged_over_directions_N_per_m": -0.1, "outer_atoms_move_out_from_slab_middle_A": [{"Ba": -0.36}, {"Se": -0.01}], "moment_within_spheres_of_topmost_atoms_μB": [{"Yb": 0.63}, {"Yb": 0.67}], "their_moment_within_spheres_in_the_crystal_μB": [{"Yb": 0.67}, {"Yb": 0.67}]}, "structure": {"cell": {"a": 4.28, "b": 18.653, "c": 13.274}, "sites": [["Ba", "4a", 0, 0.1189, 0], ["Ba", "4a", 0, 0.1323, 0.3679], ["Yb", "4a", 0, 0.2095, 0.6649], ["In", "4a", 0, 0.4473, 0.2442], ["Se", "4a", 0, 0.0506, 0.6306], ["Se", "4a", 0, 0.2935, 0.0262], ["Se", "4a", 0, 0.3113, 0.3117], ["Se", "4a", 0, 0.3569, 0.6812], ["Se", "4a", 0, 0.4959, 0.9167]], "relaxed_in": "r²SCAN+rVV10", "starting_structure": "a calculated one from the Materials Project", "slab": {"atoms": 36, "thickness_A": 13.3, "surface_cell": {"a": 8.56, "b": 9.57, "gamma": 77.1}}}, "ground_state": {"method": "r²SCAN+rVV10", "program": "dft", "energy_above_hull_meV_per_atom": 0, "magnetic_order": "antiferromagnetic"}, "notes_on_the_results": {"notes": ["The remaining notes are on the crystal's structure and ground state.", "With an open 4f shell on Yb, the crystal may really have a gap: in our tests r²SCAN left none in NaYbS₂, to which HSE06 gave 2.2 eV.", "Spin–orbit coupling takes the ground state's density of states at the Fermi level from 0.17 to 0.52 per eV per atom. So large a change may come from a sharp peak, and is then unreliable."]}, "run_times": {"this_property": ["The learned potential PET-OMat, first guess at the structure, which DFT may not use (36 atoms): 10 s on 4 vCPUs (AMD EPYC).", "The learned potential PET-OMat, screening and relaxations of candidate slabs, 3 runs (at most 96 atoms): from 1.7 min (1 face) to 4.9 min (7 faces) on 16 vCPUs (AMD EPYC), summing to 8.9 min.", "r²SCAN+rVV10 relaxation in a fixed cell, 3 runs (spin-polarised, cell with vacuum, 6 steps): from 6.3 min to 12 min (both of those: 72 atoms, 15 k-points) on 16 vCPUs (Intel Xeon), summing to 25 min.", "r²SCAN+rVV10 single point, 6 runs (spin-polarised): from 6.5 min (36 atoms, 245 k-points) to 21 min (72 atoms, 28 k-points, cell with vacuum) on 16 vCPUs (Intel Xeon), summing to 74 min.", "Together these used 29 vCPU-hours.", "These runs were for 3 cuts of its faces together."]}}